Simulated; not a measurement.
{"formula": "Sr2ZnWO6", "space_group": "P2_1/c", "property": "point defect", "of": {"defect": "O vacancy", "site": ["O", "4e", 0.3125, 0.2373, 0.0279]}, "method": {"name": "DD-RSH-CAM supercell at one k-point, with the atoms held where r²SCAN left them after a search in PBEsol, and corrected for its size", "program": "VASP 6.6.1, with our DFT code for the band gap and the permittivities, and pydefect 0.10.1 for the correction", "known_error": "Seven anion vacancies' levels were 0.2 eV from measured ones on average."}, "notes": ["The remaining notes are on the crystal's structure and ground state.", "In a wide-gap oxide of Ti, V, Nb, Ta, Mo or W, the gap in r²SCAN is typically 0 to 15% below the measured edge of absorption, by our tests.", "With spin–orbit coupling a gap in r²SCAN is usually too narrow, so it needn't be nearer the real one than the gap without."], "caution": "Some of these results are doubtful; see the notes after them.", "structure": {"cell": {"a": 5.627, "b": 5.607, "c": 9.713, "beta": 125.35}, "sites": [["Sr", "4e", 0.2524, 0.017, 0.7495], ["Zn", "2a", 0, 0, 0], ["W", "2d", 0.5, 0, 0.5], ["O", "4e", 0.2077, 0.0063, 0.2609], ["O", "4e", 0.2666, 0.7173, 0.0273], ["O", "4e", 0.3125, 0.2373, 0.0279]], "relaxed_in": "r²SCAN", "starting_structure": "a measured one from the Crystallography Open Database"}, "values": {"host_band_gap_eV": 5.84, "stable_charges": null, "transition_levels": [{"charges": "+2/+1", "above_valence_band_eV": 4.44, "below_conduction_band_eV": 1.4}, {"charges": "+1/-1", "above_valence_band_eV": null, "below_conduction_band_eV": null}]}, "ground_state": {"method": "r²SCAN", "program": "our DFT code", "energy_above_hull_meV_per_atom": 0, "magnetic_order": "none"}, "notes_on_the_results": {"notes": ["The perfect crystal gains by a distortion that a defect or a carrier set off in another calculation, so it is probably unstable at 0 K, and these numbers are for the undistorted form.", "Charges from +2 to −2 were calculated, in a supercell of 80 atoms whose images lie 11.2 Å apart. There, at one mean-value k-point, away from Γ, VASP relaxed 14 defect structures with PBEsol, and then, with r²SCAN, the best at each charge that the defect held. A relaxation stops, often at its first step in the second functional, once it is predicted to gain under 4 meV more in the first or 8 meV in the second, and that gain is counted. One that runs out of steps may have up to 50 meV left. The size correction (after Kumagai and Oba) uses a static permittivity of 25 to 32 by axis. Of three sites it is on the one that is lowest at a charge of +2, by 0.02 and 0.03 eV in PBEsol. Its other charges were started only there, and on another site its levels may differ.", "VASP then ran DD-RSH-CAM on five of the defect's structures and on the perfect cell, with the atoms held. Those are the states that were stable in r²SCAN or might become so, and the hybrid hasn't tested any other charge. The valence-band top is the perfect cell's highest level, moved by r²SCAN's step from its k-point to the true top, and the gap of 5.8 eV is DD-RSH-CAM's by our DFT code. These values leave out spin–orbit coupling, which narrows the ground state's gap by 0.10 eV. DD-RSH-CAM's share of exact exchange falls from 100% at short range to 23% at long range, which is the inverse of the crystal's electronic permittivity, and is half way between at 0.3 Å. Where a band edge is made of d levels whose shell isn't full, DD-RSH-CAM's gap can be far too wide: by 1 to 3 eV in the monoxides from MnO to NiO (Liu et al., 2020, J. Phys.: Condens. Matter 32, 015502). In our tests it is 0.7 eV too wide in TiO₂, whose shell is empty, and in LiCoO₂, whose cobalt has no moment, it is 6.5 eV where HSE06 gives 4.2.", "At a charge of 0 it was run only without spin, between two states that have spin. So a lower state there may have been missed, and the level that skips it isn't settled.", "As the Fermi level rises through the gap, the defect's charge seems to go from +2 to +1, then −1. (+2/+1) lies 4.44 eV above the valence-band top and 1.40 eV below the conduction-band bottom. (+1/−1) isn't settled, and came out 4.49 eV above the valence-band top and 1.35 eV below the conduction-band bottom. It takes more than one electron at once, but there the charge 0 lies 0.05 eV higher, so near that a negative U isn't shown.", "Counting from the valence-band top, the study from r²SCAN's energies, in HSE06's gap of 4.6 eV, has (+2/0) at 3.55 eV; (0/−1) at 3.96 eV. That puts (+2/0) 1.03 eV and (0/−1) 0.62 eV below HSE06's conduction-band bottom.", "At a charge of +2, its nearest W (at first 1.92 Å away) moves about 0.2 Å outwards, and its nearest Zn (at first 2.09 Å away) moves about 0.15 Å outwards. At a charge of +1, with one unpaired electron and 36% of the atoms' spin on one W, its nearest W (at first 1.92 Å away) moves about 0.05 Å outwards, and its nearest Zn (at first 2.09 Å away) moves by under 0.05 Å on average. At a charge of −1, with one unpaired electron and 78% of the atoms' spin on one W, its nearest W (at first 1.92 Å away) moves about 0.1 Å inwards, and its nearest Zn (at first 2.09 Å away) moves about 0.8 Å inwards.", "At a charge of −2, DD-RSH-CAM leaves a force of 1.4 eV/Å, net of any in the perfect cell, on an atom of a localised state that misses being stable by 0.13 eV, so that state might gain up to some tenths of an eV by relaxing."]}, "run_times": {"this_property": ["Our DFT code, r²SCAN DFPT permittivity and Born charges with their ground state (20 atoms, 36 k-points, further k-points of its own for the field's response): 20 s on 16 vCPUs (AMD EPYC).", "Our DFT code, RPA@r²SCAN dielectric matrix at one q-point with its ground state (20 atoms, 2 k-points, 1,043 empty bands, 150 eV screening cutoff): 26 s on 16 vCPUs (AMD EPYC).", "Our DFT code, DD-RSH-CAM single point (20 atoms, 24 k-points): 53 s on 16 vCPUs (AMD EPYC).", "Our DFT code, DD-RSH-CAM's screened stand-in single point with band energies (20 atoms, 24 k-points, bands at 6 k-points): 2.7 min on 16 vCPUs (AMD EPYC).", "Our DFT code, r²SCAN single point (20 atoms, 36 k-points): 8 s on 4 vCPUs (AMD EPYC 9R45).", "Our DFT code, HSE06 single point with band energies (20 atoms, 24 k-points, bands at 6 k-points): 1.9 min on 16 vCPUs (AMD EPYC).", "Our DFT code, r²SCAN single point with band energies (20 atoms, 80 k-points, bands at 4 k-points): 14 s on 4 vCPUs (AMD EPYC).", "Our DFT code, r²SCAN DFPT Γ-point phonons, permittivity and Born charges with their ground state (20 atoms, 36 k-points, further k-points of its own for the field's response): 29 s on 16 vCPUs (AMD EPYC).", "pydefect, finite-size charge corrections, 19 runs: 2 to 3 s each on 4 vCPUs (AMD EPYC), summing to 49 s.", "Its runs, timed or not, include those on the perfect crystal, and the semilocal search for the defect's structures."]}}